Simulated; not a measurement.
{"formula": "LaMnGeO5", "space_group": "P-1", "property": "orbital make-up of the electronic states", "method": {"name": "r²SCAN+U (U = 1.7 eV on Mn), with Löwdin's projections of the states", "program": "our DFT code", "known_error": "In our tests on eleven compounds of Cr to Ni, VASP's U, which acts on other orbitals than our DFT code's, gave the d states 1 to 9 points more of the valence edge, in one made the lowest empty state another band's, and moved the d states' centre up by up to 0.4 eV and the anion's p down by up to 0.6 in the five where those were compared, while another choice of orbitals often changes a share by 10 to 60% of itself."}, "notes": ["Our DFT code projects the states on free atoms' orbitals, made orthogonal by Löwdin's method, and our own script averages over energy, so counts and shares are approximate.", "A shell's centre is the mean energy of the middle 80% of its filled states, over all its element's atoms, and its marks are the means around their 10% and 90% points. Its count includes its share of the bonds, so a formally empty shell has one too.", "What a shell has below the lowest energy that is counted, as in the 2s bands of N, O and F, is left out, so its count can be short.", "Energies are from the valence-band top, and states are counted down to −12 eV, or −17 for Ge 4s. A shell may have gaps between its marks, so its centre is a mean and needn't be a level. Weight in a distant band can pull a mark far out, and the centre too.", "The U lowers the filled states of the shell that it acts on and raises the empty ones, so these figures depend on its size.", "The shares of the highest filled and the lowest empty state are means over any states that are degenerate with them. Those within 0.3 eV can differ, since a flatter band nearby can outweigh that state.", "The rest of the states lies in shells that aren't named, such as most elements' outer s, or in no orbital, as between the atoms. Most metals' empty p shells aren't projected on, so their neighbours' counts and shares take in part of that weight.", "The d shell of La is wide enough to take in part of the neighbours' states, so its weight in the filled states can be too high.", "The f shell of La is empty in the free atom, so its count is mixed in from other states, and its weight in the filled states depends much on the projection.", "The remaining notes are on the crystal's structure and ground state.", "In our tests on oxides, the gap in r²SCAN with a U missed measured ones by 0.5 eV on average, and was about as often too wide as too narrow.", "r²SCAN+U can choose the wrong magnetic order, or give one to a crystal that really has none."], "caution": "The crystal's structure or ground state is in some doubt; see the notes after the results.", "structure": {"cell": {"a": 5.725, "b": 5.745, "c": 6.999, "alpha": 105.99, "beta": 99.37, "gamma": 107.07}, "sites": [["La", "2i", 0.3493, 0.6896, 0.2228], ["Mn", "1a", 0, 0, 0], ["Mn", "1b", 0, 0, 0.5], ["Ge", "2i", 0.301, 0.6635, 0.7342], ["O", "2i", 0.0645, 0.6758, 0.8672], ["O", "2i", 0.0614, 0.9145, 0.2384], ["O", "2i", 0.2612, 0.3521, 0.5754], ["O", "2i", 0.3218, 0.8691, 0.5907], ["O", "2i", 0.426, 0.2585, 0.0659]], "relaxed_in": "r²SCAN+U (U = 1.7 eV on Mn)", "starting_structure": "a calculated one from the Open Quantum Materials Database"}, "values": {"filled_shells": {"La 5d": {"electrons_per_atom": 1.1, "centre_eV": -3.63, "lower_mark_eV": -5.8, "upper_mark_eV": -1.9}, "La 4f": {"electrons_per_atom": 0.2, "centre_eV": -2.62, "lower_mark_eV": -5.0, "upper_mark_eV": -1.2}, "Mn 3d": {"electrons_per_atom": 4.9, "centre_eV": -3.45, "lower_mark_eV": -5.5, "upper_mark_eV": -0.8}, "Ge 4s": {"electrons_per_atom": 0.5, "centre_eV": -7.81, "lower_mark_eV": -8.3, "upper_mark_eV": -6.1}, "Ge 4p": {"electrons_per_atom": 0.9, "centre_eV": -4.88, "lower_mark_eV": -5.8, "upper_mark_eV": -3.0}, "O 2p": {"electrons_per_atom": 5.0, "centre_eV": -3.15, "lower_mark_eV": -5.8, "upper_mark_eV": -1.3}}, "shares_within_0.3_eV_of_the_valence_band_top_percent": {"O 2p": 58, "Mn 3d": 36, "La 5d": 1, "the rest": 4}, "shares_within_0.3_eV_of_the_conduction_band_bottom_percent": {"Mn 3d": 55, "O 2p": 31, "La 5d": 2, "La 4f": 1, "Ge 4p": 1, "Ge 4s": 1, "the rest": 9}, "shares_of_the_highest_filled_state_percent": {"O 2p": 55, "Mn 3d": 40, "La 5d": 1, "the rest": 4}, "shares_of_the_lowest_empty_state_percent": {"Mn 3d": 58, "O 2p": 28, "La 5d": 3, "Ge 4p": 1, "La 4f": 1, "the rest": 9}}, "ground_state": {"method": "r²SCAN+U", "program": "our DFT code", "energy_above_hull_meV_per_atom": 0, "magnetic_order": "antiferromagnetic"}, "notes_on_the_results": {"notes": ["The remaining notes are on the crystal's structure and ground state.", "The electrons with a U may settle in several states, and this is the lowest that a search found in this cell."]}, "run_times": {"this_property": ["Our DFT code, r²SCAN+U single point with density of states (32 atoms, 60 k-points, 540-point k-mesh for the density of states, spin-polarised): 5.1 min on 16 vCPUs (AMD EPYC)."]}}